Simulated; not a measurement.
{"formula": "SrSnO3", "space_group": "Pm-3m", "property": "Seebeck coefficient against doping and temperature", "of": {"carriers": "holes"}, "method": {"name": "Boltzmann equation at a constant relaxation time, on HSE06's bands with spin–orbit coupling, as our own script fitted them to its levels and r²SCAN's", "program": "The DFT code and BoltzTraP2 26.3.1"}, "notes": ["BoltzTraP2 interpolated the bands from 106 k-points that symmetry leaves distinct, and misses further points near the edges by about 1 meV.", "Each mass is that of one parabolic band with as many holes and the same conductivity or Seebeck coefficient.", "While one sign of carrier conducts, the coefficient depends on how the relaxation time changes with energy, and not on its length. The second set of values has scattering in proportion to the density of states, which in doped crystals missed measurements by more, nearly always falling short, and sometimes had the wrong sign.", "Doping only moves the Fermi level in the static crystal's bands, which is crude at 10²¹ per cm³. Phonon drag and polarons are left out, and whether the crystal can be so doped or so heated isn't calculated.", "The remaining notes are on the crystal's structure and ground state.", "The gap of an oxide of Zn, Cd, In or tetravalent Sn in r²SCAN is often half the real one."], "caution": "Some of these results are doubtful; see the notes after them.", "values": {"net_doping_per_cm3": [1e+18, 1e+19, 1e+20, 1e+21], "seebeck_coefficient_microvolt_per_K": {"300 K": [714, 516, 321, 142], "600 K": [796, 598, 400, 206], "900 K": [842, 643, 445, 250]}, "seebeck_coefficient_with_scattering_by_density_of_states_microvolt_per_K": {"300 K": [638, 441, 252, 107], "600 K": [751, 553, 356, 174], "900 K": [803, 605, 407, 216]}, "conductivity_over_relaxation_time_1e18_per_ohm_m_s": {"300 K": [0.016, 0.16, 1.6, 15], "600 K": [0.015, 0.15, 1.5, 14], "900 K": [0.014, 0.14, 1.4, 13]}, "fermi_level_below_the_valence_band_top_eV": {"300 K": [-0.14, -0.08, -0.02, 0.06], "600 K": [-0.35, -0.23, -0.11, 0.03], "900 K": [-0.57, -0.39, -0.21, -0.02]}, "conductivity_mass_in_electron_masses": {"300 K": [1.8, 1.8, 1.8, 1.9], "600 K": [1.9, 1.9, 1.9, 2.0], "900 K": [2.1, 2.1, 2.1, 2.1]}, "seebeck_mass_in_electron_masses": {"300 K": [5.5, 5.5, 5.6, 5.6], "600 K": [5.2, 5.2, 5.2, 5.1], "900 K": [4.9, 4.9, 4.9, 4.9]}, "highest_power_factor_over_relaxation_time_1e10_W_per_m_K2_s": {"300 K": 31, "600 K": 61, "900 K": 83}, "doping_at_that_power_factor_per_cm3": {"300 K": 9e+20, "600 K": 1e+21, "900 K": 1e+21}, "seebeck_coefficient_at_that_power_factor_microvolt_per_K": {"300 K": 147, "600 K": 206, "900 K": 250}, "gap_of_these_bands_eV": 3.15}, "structure": {"cell": {"a": 4.06}, "sites": [["Sr", "1a", 0, 0, 0], ["Sn", "1b", 0.5, 0.5, 0.5], ["O", "3c", 0, 0.5, 0.5]], "relaxed_in": "r²SCAN", "starting_structure": "a calculated one from the Materials Project"}, "ground_state": {"method": "r²SCAN", "program": "dft", "energy_above_hull_meV_per_atom": 35, "magnetic_order": "none"}, "notes_on_the_results": {"notes": ["The bands are r²SCAN's, corrected by a fit to HSE06's own levels at 58 k-points. Near the edges the fit misses a point that is left out of it by about 5 meV, on average.", "The bands have a gap of 3.15 eV, against a gap of 2.20 eV in r²SCAN with spin–orbit coupling.", "Within 0.3 eV of their top, the valence bands have maxima at R (one valley, shared by 2 bands) and at R (one valley, 0.02 eV lower). Valleys with a barrier of under 15 meV between them count as one.", "The highest power factor is sought among the dopings of 10¹⁷ to 10²¹ per cm³ that give the coefficient the carriers' own sign, and leave the Fermi level within 0.5 eV of the gap. At 600 and 900 K it is still rising at one of those limits.", "The remaining notes are on the crystal's structure and ground state.", "The crystal lies 35 meV per atom above another structure of this formula, a measured one (COD 9014162) in space group Pnma."], "on_the_method": {"known_error": "In our only tests with gaps over 1 eV in r²SCAN, on three oxides and TiCoSb, whose gaps reach 2.2 eV, it fell short of all 14 measured coefficients, typically by a third."}}, "run_times": {"this_property": ["r²SCAN+SOC single point with band energies, 5 runs (5 atoms, 128 k-points): from 7 s (bands at 8 k-points) to 17 s (bands at 95 k-points) on 4 vCPUs (AMD EPYC), summing to 52 s.", "Gaussian-process model of a hybrid's correction to the bands, 3 runs: 1 to 2 s each on 4 vCPUs (AMD EPYC), summing to 4 s.", "HSE06+SOC single point with band energies, 2 runs (5 atoms, 5×5×5 k-mesh, light settings): 34 s (bands at 28 k-points) and 34 s (bands at 20 k-points) on 16 vCPUs (AMD EPYC).", "BoltzTraP2, band interpolation and Boltzmann transport (5 atoms, 7 bands, 106 irreducible k-points): 7 s on 4 vCPUs (AMD EPYC).", "BoltzTraP2, band interpolation and search for valleys (5 atoms, 7 bands, 106 irreducible k-points): 4 s on 4 vCPUs (AMD EPYC).", "Together these used 23 vCPU-minutes."]}}